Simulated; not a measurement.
{"formula": "Rb2TlZn2F7", "space_group": "I4/mmm", "property": "electric field gradients and quadrupole couplings", "method": {"name": "r²SCAN", "program": "dft", "known_error": "In our tests on 74 crystals, 83 quadrupole couplings of various elements lay typically 10% from the measured ones, and within 25% four times in five, though small ones can be far off."}, "notes": ["The gradients are for atoms at rest. Vzz is the tensor's principal value of largest size. A coupling is the size of eQVzz/h, for the isotope's tabulated quadrupole moment Q (Stone, IAEA, INDC(NDS)-0833, 2021). A site's number counts its element's sites in the structure's order.", "Spin–orbit coupling is left out, which can move the gradients at and beside Tl. In our tests it moved some heavy elements' by next to nothing, and Bi's in Bi₂Se₃ by over half.", "We haven't compared a gradient at Tl with measurement, so the known error doesn't cover it.", "The remaining notes are on the crystal's structure and ground state.", "Without spin–orbit coupling, the gap in r²SCAN of a halide of Tl or Pb is typically about 10% too narrow."], "values": {"sites": {"Rb": {"Vzz_1e21_V_per_m2": -0.55, "asymmetry": 0.0, "isotope": "87Rb", "quadrupole_coupling_size_MHz": 1.77, "highest_NQR_line_MHz": 0.884}, "Tl": {"Vzz_1e21_V_per_m2": 0.46, "asymmetry": 0.0}, "Zn": {"Vzz_1e21_V_per_m2": -1.65, "asymmetry": 0.0, "Vzz_axis": "along c (towards a neighbouring F)", "isotope": "67Zn", "quadrupole_coupling_size_MHz": 4.87, "highest_NQR_line_MHz": 1.46}, "F1": {"Vzz_1e21_V_per_m2": 9.5, "asymmetry": 0.0}, "F2": {"Vzz_1e21_V_per_m2": 5.7, "asymmetry": 0.0}, "F3": {"Vzz_1e21_V_per_m2": 9.14, "asymmetry": 0.03}}}, "structure": {"cell": {"a": 4.128, "c": 21.912}, "sites": [["Rb", "4e", 0, 0, 0.1852], ["Tl", "2a", 0, 0, 0], ["Zn", "4e", 0, 0, 0.4061], ["F", "2b", 0, 0, 0.5], ["F", "4e", 0, 0, 0.3144], ["F", "8g", 0, 0.5, 0.0943]], "relaxed_in": "r²SCAN", "starting_structure": "a calculated one from the Alexandria database"}, "ground_state": {"method": "r²SCAN", "program": "dft", "energy_above_hull_meV_per_atom": 17, "magnetic_order": "none"}, "run_times": {"this_property": ["r²SCAN single point with electric field gradients (12 atoms, 243 k-points): 14 s on 4 vCPUs (Intel Xeon)."]}}